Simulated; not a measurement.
{"step": "CH3C(CH2)CH2* → CH3C(CH)CH2* + H*", "face": "Mo(110)", "about": "Part of a network of reactions for the thermal atomic layer deposition of Mo on itself. The slab was cut from the crystal at rev-vdW-DF2's lattice (a = 3.149 Å), and is 6.7 Å thick, with its lowest 50% of atoms held. In rev-vdW-DF2's tests of this slab with Cl, CO and an adatom, a finer k-mesh than the energies' moved an energy of adsorption by up to 0.03 eV (1.5%), a wider cell (where the site was the same) by 0.02 eV (0.8%), and more held layers by 0.02 eV (0.9%), where the percentages are of those energies' mean size. ", "method": "Plane-wave PAW DFT in our DFT code. rev-vdW-DF2 made the structures and vibrations, from starts that learned potentials proposed, and r²SCAN+rVV10, optB88-vdW and RPBE are single points on those structures. optB88-vdW is close kin to rev-vdW-DF2, so their agreement shows little, and RPBE has no dispersion, so it binds large fragments too weakly. A star marks what is adsorbed. Each fragment is alone in its cell on a clean face, where a film that grows is crowded and rough. Energies are electronic, with no zero-point energy unless they say so. The slab is Mo64, with its lowest 32 atoms held, in a cell of 1.12 nm² by 25 Å, with a dipole correction. Its k-mesh is 2×2 shifted for structures and 3×3 for energies, which are extrapolated from a Gaussian smearing of 0.2 eV. Each energy had a search for lower electronic states. rev-vdW-DF2's also tested for a magnet, and the other methods have spin only where it found one. Wavenumbers are with the slab held still, so by the reduced mass the stretch of a bond to one of its atoms is too low, by up to about half where that atom is much the lighter. Reactants and products are each at their lowest found, and apart, from runs that aren't among those timed here. Atoms count as bonded within 1.22 times the sum of their covalent radii plus 0.1 Å, and hollows of different stacking aren't told apart.", "search": "The learned potential PET-MAD began 18 scans and 40 guesses with the bonds half made, and refined the lowest, which it also tried at 24 other places. Another learned potential climbed from 32 copies of the lowest tops. DFT tried 3 of the lowest paths, and a lower one may exist. Moves between sites and conformers are taken to be faster than the step. One calculator jumped between all these structures, which is the likely cause of any warning on its trajectory's energy.", "known_errors": ["Against 15 barriers of small molecules on Ru, Rh, Ir and NiAl, derived from measurements (three are those of functionals that match molecular beams, one of them RPBE), the mean absolute error was 0.41 eV (46% of the mean size) in rev-vdW-DF2, 0.50 (55%) in r²SCAN+rVV10, 0.35 (39%) in optB88-vdW and 0.16 (18%) in RPBE. On average rev-vdW-DF2 put the 7 from the gas 0.56 eV (77%) too low, the 5 splittings on the surface 0.29 eV (31%) too low and the 3 recombinations 0.28 eV (22%) too high. In rev-vdW-DF2, 29 differences between them of over 0.2 eV (0.87 on average) were 58% off, and 86% had the right sign. So rev-vdW-DF2 missed our pass mark (0.2 eV and 25%, with differences under 50% off and 85% right in sign). RPBE met it. Trends between faces are barely tested. No measured case had a halogen, a precursor or a large ligand, or was on Mo or a silicide.", "A random 162 steps were searched again on PET-MAD alone, about three times as hard and from another seed. In rev-vdW-DF2 its top was over 0.1 eV lower (about 14% of a typical barrier) in 24, and that much higher in 11. Only 10 of the lower ones were converged saddles that lead to the products, and those were at most 0.5 eV lower.", "As a test of the program alone, VASP made r²SCAN+rVV10 single points on the same structures for 1099 steps of smaller fragments without spin. Its barriers differed from our DFT code's by a mean 0.004 eV (0.6% of their mean size), and by at most 0.03."], "outcome": "The top is a saddle that was converged on DFT's forces, with a negative curvature along its mode. DFT relaxations from its two sides gave the structures before and after it. Those could stop at 0.05 eV/Å, so either may be a shelf and no true minimum.", "top_above_the_reactants_eV": {"rev-vdW-DF2": 0.52, "r²SCAN+rVV10": 0.57, "optB88-vdW": 0.54, "RPBE": 0.54, "range": "0.05 eV, 9% of their mean size (0.05 eV without RPBE)"}, "reaction_energy_eV": {"rev-vdW-DF2": -0.37, "r²SCAN+rVV10": -0.41, "optB88-vdW": -0.37, "RPBE": -0.36, "range": "0.05 eV, 13% of their mean size (0.04 eV without RPBE)", "signs": "agree"}, "rates": {"about": "By transition-state theory, at kT/h over the highest in free energy of the top and the two sides, with no tunnelling, diffusion or count of equivalent paths. Where two fragments meet, a constant is per site, and is to be multiplied by both coverages. The adsorbate's atoms vibrate harmonically on a rigid slab, with imaginary modes and those under 50 cm⁻¹ raised to that, which understates the entropy of what is loosely bound.", "°C": [200, 300, 400], "forward": {"rev-vdW-DF2_zero_point_change_to_the_top_eV": -0.15, "rev-vdW-DF2_prefactor_over_the_top_at_300_°C_per_s": "1.6e+13", "log10_rate_constant_per_s": {"rev-vdW-DF2": [9.1, 9.9, 10.5], "r²SCAN+rVV10": [8.6, 9.5, 10.1], "optB88-vdW": [9.0, 9.8, 10.4], "RPBE": [8.9, 9.7, 10.3], "range": [0.5, 0.4, 0.4], "range_without_RPBE": [0.5, 0.4, 0.4]}}, "backward": {"rev-vdW-DF2_zero_point_change_to_the_top_eV": -0.04, "rev-vdW-DF2_prefactor_over_the_top_at_300_°C_per_s": "1.8e+13", "log10_rate_constant_per_s": {"rev-vdW-DF2": [4.1, 5.8, 7.0], "r²SCAN+rVV10": [3.2, 5.0, 6.3], "optB88-vdW": [4.0, 5.7, 6.9], "RPBE": [4.0, 5.7, 6.9], "range": [0.9, 0.8, 0.7], "range_without_RPBE": [0.9, 0.8, 0.7]}}}, "in_rev-vdW-DF2": {"apart": {"CH3C(CH2)CH2*": "C to 3 Mo; H to 1 Mo (×2); C to 1 Mo; C to 2 Mo", "CH3C(CH)CH2*": "C to 3 Mo; H to 1 Mo (×2); C to 1 Mo; C to 2 Mo", "H*": "H to 3 Mo"}, "along_the_path": {"before": {"eV_against_the_top_on_the_structures_mesh": -0.51, "parting_C1–H2_Å": 1.16, "bonded": "C to 3 Mo; H to 1 Mo (×2); C to 1 Mo; C to 2 Mo"}, "top": {"eV_against_the_top_on_the_structures_mesh": 0.0, "parting_C1–H2_Å": 1.74, "bonded": "C to 3 Mo; H to 1 Mo (×3); C to 1 Mo; C to 2 Mo"}, "after": {"eV_against_the_top_on_the_structures_mesh": -0.85, "parting_C1–H2_Å": 2.8, "bonded": "C to 3 Mo; H to 3 Mo; H to 1 Mo (×2); C to 1 Mo; C to 2 Mo"}}, "at_the_top": {"bonds_to_the_slab_Å": {"C1–Mo(s)": [2.25, 2.27, 2.29], "H2–Mo(s)": [1.79], "H3–Mo(s)": [2.16], "C4–Mo(s)": [2.24], "C5–Mo(s)": [2.31, 2.42], "H7–Mo(s)": [2.06]}, "own_bonds_Å": {"C1–C4": 1.43, "C4–C5": 1.46, "C5–H7": 1.14, "C4–C8": 1.5}, "bader_charge_e": -1.11, "bader_charges_e": {"C1": -0.53, "C4": -0.1, "C5": -0.38, "C8": 0.03}, "work_function_eV": {"clean": 4.84, "with_it": 4.29}, "d_band_centre_of_the_bonded_atoms_when_clean_eV": -0.21, "largest_move_of_a_slab_atom_Å": 0.14, "wavenumbers_cm-1": "844i 122 137 169 203 231 299 344 369 473 514 557 692 803 828 963 992 1007 1049 1089 1242 1299 1353 1365 1425 1427 1628 2479 2601 2915 2927 2981 3012", "structure_Å": "C1 0.00 0.00 1.60; H2 -0.04 -1.72 1.85; H3 -0.94 0.42 2.08; C4 1.17 0.49 2.27; C5 2.43 -0.15 1.89; H6 3.32 0.22 2.42; H7 2.39 -1.28 2.04; C8 1.11 1.49 3.39; H9 0.24 2.16 3.29; H10 1.04 0.97 4.36; H11 2.02 2.11 3.40; Mo(s) -1.35 0.97 0.02; Mo(s) -0.32 -1.63 0.09; Mo(s) 1.44 0.90 0.09; Mo(s) 2.51 -1.70 0.03"}}, "run_times": ["a search for a fragment's poses with the learned potential PET-MAD (75 atoms): 162 s on 16 vCPUs (AMD EPYC).", "a search for a step's saddles with the learned potential PET-MAD (75 atoms): 473 s on 16 vCPUs (AMD EPYC).", "rev-vdW-DF2 search for a saddle and its ends in our DFT code, with the learned potential PET-MAD choosing the steps (75 atoms): 817 s on 16 vCPUs (AMD EPYC).", "rev-vdW-DF2 relaxation of a slab in our DFT code (64 atoms): 29 s on 16 vCPUs (AMD EPYC).", "rev-vdW-DF2 single point on a slab in our DFT code, with a search for lower electronic states, 3 runs (64 to 75 atoms): 20 to 281 s each on 16 vCPUs (AMD EPYC).", "r²SCAN+rVV10 single point on a slab in our DFT code, with a search for lower electronic states, 2 runs (64 to 75 atoms): 143 to 166 s each on 16 vCPUs (AMD EPYC).", "optB88-vdW single point on a slab in our DFT code, with a search for lower electronic states, 2 runs (64 to 75 atoms): 41 to 53 s each on 16 vCPUs (AMD EPYC).", "RPBE single point on a slab in our DFT code, with a search for lower electronic states, 2 runs (64 to 75 atoms): 35 to 45 s each on 16 vCPUs (AMD EPYC).", "searches for saddles and their ends with a learned potential, and not DFT (75 atoms): 13 s on one shared H100.", "rev-vdW-DF2 force constants of an adsorbate by finite differences in our DFT code, 2 runs (75 atoms): 400 to 460 s each on 16 vCPUs (AMD EPYC)."]}